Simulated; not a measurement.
{"formula": "Sc6Si2Se3S", "space_group": "C2/m", "property": "band gap", "method": {"name": "HSE06, without phonons or spin–orbit coupling", "program": "dft", "known_error": "In our tests HSE06 closed several narrow gaps, of up to 0.3 eV, and an optical one of 0.75 eV. A zero can also be false where the real crystal has a lower symmetry."}, "notes": ["The calculation keeps the crystal's symmetry, so it could miss a gap that needs orbitals or charges to order, or atoms to pair."], "values": {"band_gap_eV": 0.0}, "structure": {"cell": {"a": 16.817, "b": 3.819, "c": 7.739, "beta": 104.11}, "sites": [["Sc", "4i", 0.1639, 0, 0.5959], ["Sc", "4i", 0.1688, 0, 0.0761], ["Sc", "4i", 0.4929, 0, 0.257], ["Si", "4i", 0.333, 0, 0.1664], ["Se", "2a", 0, 0, 0], ["Se", "4i", 0.3358, 0, 0.6639], ["S", "2c", 0, 0, 0.5]], "relaxed_in": "r²SCAN", "starting_structure": "a calculated one from the Alexandria database"}, "ground_state": {"method": "r²SCAN", "program": "dft", "energy_above_hull_meV_per_atom": 19, "band_gap_eV": 0.0, "magnetic_order": "none"}, "run_times": {"this_property": ["HSE06 single point with band energies (12 atoms, 80 k-points, bands at 12 k-points): 41 s on 16 vCPUs (AMD EPYC)."]}}